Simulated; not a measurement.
{"formula": "SrAcCoO4", "space_group": "Ama2", "property": "orbital make-up of the electronic states", "method": {"name": "r²SCAN+U (U = 2.3 eV on Co), with Löwdin's projections of the states", "program": "our DFT code", "known_error": "In our tests on eleven compounds of Cr to Ni, VASP's U, which acts on other orbitals than our DFT code's, gave the d states 1 to 9 points more of the valence edge, in one made the lowest empty state another band's, and moved the d states' centre up by up to 0.4 eV and the anion's p down by up to 0.6 in the five where those were compared, while another choice of orbitals often changes a share by 10 to 60% of itself."}, "notes": ["Our DFT code projects the states on free atoms' orbitals, made orthogonal by Löwdin's method, and our own script averages over energy, so counts and shares are approximate.", "A shell's centre is the mean energy of the middle 80% of its filled states, over all its element's atoms, and its marks are the means around their 10% and 90% points. Its count includes its share of the bonds, so a formally empty shell has one too.", "What a shell has below the lowest energy that is counted, as in the 2s bands of N, O and F, is left out, so its count can be short.", "Energies are from the Fermi level, and states are counted down to −12 eV. A shell may have gaps between its marks, so its centre is a mean and needn't be a level. Weight in a distant band can pull a mark far out, and the centre too.", "The U lowers the filled states of the shell that it acts on and raises the empty ones, so these figures depend on its size.", "Densities of states are of both spins, and are converged to about 5%, except beside narrow peaks and in dips. Those at the Fermi level are averaged over about 0.1 eV, so beside a steep edge they take in its tail.", "The rest of the states lies in shells that aren't named, such as most elements' outer s, or in no orbital, as between the atoms. Most metals' empty p shells aren't projected on, so their neighbours' counts and shares take in part of that weight.", "The empty d shell of Sr is projected on for the shares, and not for the counts.", "The d shells of Sr and Ac are wide enough to take in part of the neighbours' states, so their weight in the filled states and at the Fermi level can be too high.", "The f shell of Ac is empty in the free atom, so its count is mixed in from other states, and its weight in the filled states and at the Fermi level depends much on the projection.", "The values leave out spin–orbit coupling.", "The remaining notes are on the crystal's structure and ground state.", "r²SCAN+U can choose the wrong magnetic order, or give one to a crystal that really has none.", "With a U, an order of the d orbitals can distort a crystal far more than it really does."], "caution": "The crystal's structure or ground state is in some doubt; see the notes after the results.", "structure": {"cell": {"a": 5.473, "b": 12.827, "c": 5.477}, "sites": [["Sr", "4b", 0.25, 0.1086, 0], ["Co", "4b", 0.25, 0.251, 0.4995], ["Ac", "4b", 0.25, 0.3882, 0.9959], ["O", "4b", 0.25, 0.084, 0.4959], ["O", "4b", 0.25, 0.4122, 0.5017], ["O", "8c", 0.0005, 0.2511, 0.2493]], "relaxed_in": "r²SCAN+U (U = 2.3 eV on Co)", "starting_structure": "a guess, made by putting other elements into another crystal's structure, and relaxing or resizing it with learned potentials"}, "values": {"filled_shells": {"Co 3d": {"electrons_per_atom": 7.0, "centre_eV": -3.7, "lower_mark_eV": -6.0, "upper_mark_eV": -1.0}, "Ac 6d": {"electrons_per_atom": 1.1, "centre_eV": -3.23, "lower_mark_eV": -5.2, "upper_mark_eV": -1.8}, "Ac 5f": {"electrons_per_atom": 0.4, "centre_eV": -2.79, "lower_mark_eV": -5.3, "upper_mark_eV": -1.5}, "O 2p": {"electrons_per_atom": 5.0, "centre_eV": -2.78, "lower_mark_eV": -5.2, "upper_mark_eV": -1.3}}, "states_at_the_fermi_level_per_eV_per_atom": 0.11, "mean_states_per_eV_per_atom_in_ranges_from_the_fermi_level": {"−1.5 to 0 eV": 0.43, "−0.3 to 0 eV": 0.1, "0 to 0.3 eV": 0.15, "0 to 1.5 eV": 0.084}, "shares_at_the_fermi_level_percent": {"O 2p": 62, "Co 3d": 30, "Ac 6d": 1, "Sr 4d": 1, "Ac 5f": 1, "the rest": 4}, "states_at_the_fermi_level_per_eV_per_atom_of_its_element": {"Sr 4d": 0.012, "Co 3d": 0.24, "Ac 6d": 0.012, "Ac 5f": 0.005, "O 2p": 0.12}}, "ground_state": {"method": "r²SCAN+U", "program": "our DFT code", "energy_above_hull_meV_per_atom": 5, "magnetic_order": "ferromagnetic"}, "notes_on_the_results": {"notes": ["Within 1.5 eV of the Fermi level the density of states, per eV and atom and averaged over about 0.1 eV, is highest (1.22) at the lower end of that range. Within 1.5 eV of the Fermi level it is lowest (0.029) at the upper end of that range.", "The remaining notes are on the crystal's structure and ground state.", "The crystal's structure is within 0.1 Å of space group Cmcm.", "The crystal's relaxation began in space group Cmcm with 14 atoms in the primitive cell, and didn't keep that symmetry.", "The crystal lies 5 meV per atom above another structure of this formula, one built by analogy with a form of SrLaCoO₄, in space group Fmm2.", "The electrons with a U may settle in several states, and this is the lowest that a search found in this cell.", "The crystal comes out as a metal with its U, which suits insulators: a U favours moments, and an order of charges or orbitals that would open a gap can be missed."]}, "run_times": {"this_property": ["Our DFT code, r²SCAN+U single point with density of states, 2 runs (14 atoms, 7×7×7 k-mesh, 2,028-point k-mesh for the density of states, spin-polarised): 4.9 to 5.4 min each on 16 vCPUs (Intel Xeon).", "Of these, the runs added for the analysis of the shells (methods run: r²SCAN+U) used 86 vCPU-minutes.", "Of these, the runs added for the analysis of the Fermi level (methods run: r²SCAN+U) used 79 vCPU-minutes.", "A calculation may also rest on runs that weren't added for it."]}}